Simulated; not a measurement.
{"formula": "Lu2Ru2O7", "space_group": "Fd-3m", "property": "surface energy and band edges", "of": {"face": "(1 1 0)", "termination": "half a plane of LuRu, with 2 O at 0.25 Å beneath it as cut"}, "method": {"name": "r²SCAN on a slab", "program": "dft"}, "notes": ["The cut leaves half of one plane on each side, and a face that ends in a whole plane can have very different values.", "The cut breaks 22.4 Lu–O (2.18 to 2.42 Å) and 8.4 Ru–O (1.98 to 2.00 Å) bonds per nm², for the two new faces together.", "The slab is bare and stoichiometric. A learned potential (PET-OMat) chose its cut and starting positions, from which r²SCAN relaxed it, with its middle held.", "The remaining notes are on the crystal's structure and ground state.", "r²SCAN can choose the wrong magnetic order, or give one to a crystal that really has none."], "caution": "Some of these results are doubtful; see the notes after them.", "structure": {"origin_choice": 2, "cell": {"a": 10.051}, "sites": [["Lu", "16c", 0, 0, 0], ["Ru", "16d", 0.5, 0.5, 0.5], ["O", "8a", 0.125, 0.125, 0.125], ["O", "48f", 0.4111, 0.125, 0.125]], "relaxed_in": "r²SCAN", "starting_structure": "a calculated one from the Materials Project", "slab": {"atoms": 132, "thickness_A": 21.3, "surface_cell": {"a": 7.11, "b": 10.05, "gamma": 90.0}}}, "values": {"surface_energy_J_per_m2": null, "ionisation_energy_eV": null, "electron_affinity_eV": null}, "ground_state": {"method": "r²SCAN", "program": "dft", "energy_above_hull_meV_per_atom": 0, "magnetic_order": "antiferromagnetic", "kind_of_order_is_decided_in_this_method": false}, "notes_on_the_results": {"notes": ["The slab, or the cell that it's set against, may not have kept the crystal's state of spins and orbitals. So its figures are unreliable, and none is given as a value.", "The remaining notes are on the crystal's structure and ground state.", "The magnetic order is undecided, since the states that were compared may fill their orbitals differently.", "In its magnetic order, a distortion shifts atoms by up to 0.02 Å, which is averaged out in the structure that is given.", "Without a U, the gap in r²SCAN of a compound with moments on an open d shell can be several times too narrow.", "The ground state leaves out spin–orbit coupling, which is strong on Ru, and can change or remove the moments, and with them the order and any gap."], "on_the_method": {"known_error": "None applies, since it gives no value."}}, "run_times": {"this_property": ["The learned potential PET-OMat, first guess at the structure, which DFT may not use (44 atoms): 7 s on 4 vCPUs (Intel Xeon).", "The learned potential PET-OMat, screening and relaxations of candidate slabs, 6 runs: from 10 s (at most 96 atoms) to 12 min (at most 177 atoms, 4 faces) on 16 vCPUs, summing to 24 min.", "r²SCAN single point, 12 runs (spin-polarised): from 97 s (44 atoms, 4×4×4 k-mesh) to 2.1 h (132 atoms, 12 k-points, cell with vacuum) on 16 vCPUs (AMD EPYC), summing to 4.6 h.", "r²SCAN single point, 7 runs (spin-polarised): from 13 min (44 atoms, 480 k-points) to 8.0 h (264 atoms, 6 k-points, cell with vacuum) on 32 vCPUs, summing to 15 h.", "r²SCAN relaxation in a fixed cell, 5 runs (spin-polarised, cell with vacuum): from 1.8 h (88 atoms, 12 k-points, 11 steps) to 8.0 h (132 atoms, 12 k-points, 11 steps) on 16 vCPUs (AMD EPYC), summing to 18 h.", "r²SCAN relaxation in a fixed cell, 2 runs (132 atoms, spin-polarised, cell with vacuum): 1.8 h (16 k-points, 7 steps) and 8.5 h (24 k-points, 11 steps) on 32 vCPUs (AMD EPYC).", "r²SCAN single point with band energies, 2 runs (132 atoms, spin-polarised, cell with vacuum): 72 min (16 k-points, bands at 20 k-points) and 1.9 h (48 k-points, bands at 14 k-points) on 32 vCPUs.", "r²SCAN single point with band energies (44 atoms, 18 k-points, bands at 1 k-point, spin-polarised): 1.9 min on 4 vCPUs (AMD EPYC).", "r²SCAN single point with band energies, 2 runs (spin-polarised): 61 s (44 atoms, 32 k-points, bands at 1 k-point) and 98 min (132 atoms, 12 k-points, bands at 14 k-points, cell with vacuum) on 16 vCPUs (AMD EPYC).", "HSE06 single point with band energies (44 atoms, 18 k-points, bands at 1 k-point, spin-polarised): 8.4 min on 32 vCPUs (Intel Xeon).", "HSE06 single point, unfinished, 3 runs (88 atoms, spin-polarised, cell with vacuum): from 20 h (6 k-points) to 20 h (9 k-points) on 32 vCPUs (AMD EPYC), summing to 60 h.", "r²SCAN single point, out of memory, 2 runs (264 atoms, 20 k-points, spin-polarised, cell with vacuum): 11 to 12 s each on 16 vCPUs (AMD EPYC).", "r²SCAN single point, out of memory (264 atoms, 6 k-points, spin-polarised, cell with vacuum): 3 s on 32 vCPUs (AMD EPYC).", "r²SCAN single point, with its SCF unconverged (264 atoms, 6 k-points, spin-polarised, cell with vacuum): 4.6 h on 32 vCPUs (Intel Xeon).", "Together these used 3371 vCPU-hours.", "These runs were for 6 cuts of its faces together."]}}